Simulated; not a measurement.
{"series": "Scattering at one chosen face of each conductor, with one adsorbed Cu in the cell", "what_changes": "the conductor, and with it the face", "about": "These values are gathered from the members' own records, and the series may have further members that aren't given here. A pair of members is compared in the methods that have both. The methods disagree on it if two put it in opposite orders, each by more than any stated margin, and it's otherwise too close to tell if one is within that margin. Signs are counted likewise. A percentage is null where the mean size is within the margin. Agreement between methods doesn't show that they're right.", "quantities": [{"quantity": "the defect's cross-section, in Å²", "methods_and_checks": ["Plane-wave PAW DFT in the DFT code gave the probabilities with which the face reflects each Bloch state at the Fermi level of a half-infinite crystal into each other one. Boltzmann's equation then gave what that costs a current along the face, with the crystal's own band velocities and one mean free path for all states. Nothing is fitted. Structures were relaxed in r²SCAN (with rVV10 under a sheet), in cells about 1 nm wide, but for steps and ordered layers. A learned potential first relaxed any defects and roughness, and annealed or melted any cover that was laid at random, which may have ordered. All methods share those structures. Faces and their endings were chosen by their geometry, and not by their energies. drift_lost is 0 for a face that keeps every electron's velocity along it, and 1 for a diffuse one, and it passes 1 where electrons are turned back. One minus it is the specularity that gives a thick film the same resistivity under Fuchs' boundary condition on this crystal's own Fermi surface. That isn't the one that the free-electron formula would fit, nor the share that keeps its wavevector. The added resistivity times the thickness is for one such face on a film that is much thicker than the mean free path, and doesn't depend on that path. Both are means over the current's directions in the face, unless one is named. A point defect's cross-section is the rise in drift_lost over the flat bare face's, times the area for each defect. The atoms are frozen. Left out are roughness on scales beyond the cell, any conduction by surface states or by a covering layer itself, collisions while an electron lingers at the face, and a thin film's own quantised bands. This method missed its lab check. The main method differed from 14 measured rises in resistivity of thin single-crystal films, of 6 elemental metals, by a factor of 1.8 on average (all too low), with a guessed roughness or cover and the other face diffuse. In the one magnet it was over fourfold too low. It differed from 12 measured effects of covering or roughening a face by a factor of 2.0 on average, and on differences between one metal's covers did hardly better than predicting none. Nearly all of those measurements are from one laboratory. No compound has a firm check. Earlier calculations of scattering at faces missed too. For adsorbates in eight small cells, a cutoff of 570 eV, a thicker slab and a denser self-consistent mesh each moved drift_lost by at most 1.5%, four times the summed k-points by at most 3% (but one bare face's by 7%), and a deeper and finer relaxation by at most 6%. Cells 1.5 times as wide moved it by at most 3% for four rough faces and by +13% for an oxidised one, and raised four lone adsorbates' cross-sections by 0 to 23%. A smearing of 0.2 eV can itself change a face's reflections. Quantum wave packets, in tight-binding models fitted to DFT, were run on wide unrelaxed films 4 to 10 nm thick, with a lifetime of 15 fs. Their rise over the bulk's resistivity was the following multiple of this model's for the same finite film: 1.07 to 1.4 for rough Cu(111) and Cu(100), 1.4 to 1.6 for rough Rh(111), 1.6 to 2.4 for rough Mo(100), 0.8 to 0.9 for flat Cu(111), 1.2 to 1.3 for flat Rh(111), and 1.6 to 1.9 for flat Mo(100). On flat Cu(100) they gave a rise of 2 to 4%, where this model gives under 0.5%."], "members": [{"member": "Cu(111)", "note": "It has one in each 89 Å².", "r²SCAN": 12.3, "PBEsol": 12.4, "LAK": 11.9}, {"member": "CuAl2(110), ending in Al that lies 1.35 Å above the next layer, of Al (cut 1)", "note": "It has one in each 163 Å².", "r²SCAN": 3.7, "PBEsol": 2.0, "LAK": 3.8}], "agreement": {"margin": 1.5, "all methods": {"on_each_member's_sign": {"agree": 2, "disagree": 0}, "on_each_pair's_order": {"agree": 1, "disagree": 0}}, "PBEsol against r²SCAN": {"on_each_member's_sign": {"agree": 2, "disagree": 0}, "on_each_pair's_order": {"agree": 1, "disagree": 0}, "mean_difference": -0.8, "mean_absolute_difference_as_percent_of_the_mean_size": 11.2, "mean_absolute_difference_in_changes_between_members_as_percent_of_their_mean_size": 20.9}, "LAK against r²SCAN": {"on_each_member's_sign": {"agree": 2, "disagree": 0}, "on_each_pair's_order": {"agree": 1, "disagree": 0}, "mean_difference": -0.15, "mean_absolute_difference_as_percent_of_the_mean_size": 3.1, "mean_absolute_difference_in_changes_between_members_as_percent_of_their_mean_size": 5.8}}}, {"quantity": "the rise in resistivity times thickness for one defect on each nm², in µΩ cm nm", "methods_and_checks": ["Plane-wave PAW DFT in the DFT code gave the probabilities with which the face reflects each Bloch state at the Fermi level of a half-infinite crystal into each other one. Boltzmann's equation then gave what that costs a current along the face, with the crystal's own band velocities and one mean free path for all states. Nothing is fitted. Structures were relaxed in r²SCAN (with rVV10 under a sheet), in cells about 1 nm wide, but for steps and ordered layers. A learned potential first relaxed any defects and roughness, and annealed or melted any cover that was laid at random, which may have ordered. All methods share those structures. Faces and their endings were chosen by their geometry, and not by their energies. drift_lost is 0 for a face that keeps every electron's velocity along it, and 1 for a diffuse one, and it passes 1 where electrons are turned back. One minus it is the specularity that gives a thick film the same resistivity under Fuchs' boundary condition on this crystal's own Fermi surface. That isn't the one that the free-electron formula would fit, nor the share that keeps its wavevector. The added resistivity times the thickness is for one such face on a film that is much thicker than the mean free path, and doesn't depend on that path. Both are means over the current's directions in the face, unless one is named. A point defect's cross-section is the rise in drift_lost over the flat bare face's, times the area for each defect. The atoms are frozen. Left out are roughness on scales beyond the cell, any conduction by surface states or by a covering layer itself, collisions while an electron lingers at the face, and a thin film's own quantised bands. This method missed its lab check. The main method differed from 14 measured rises in resistivity of thin single-crystal films, of 6 elemental metals, by a factor of 1.8 on average (all too low), with a guessed roughness or cover and the other face diffuse. In the one magnet it was over fourfold too low. It differed from 12 measured effects of covering or roughening a face by a factor of 2.0 on average, and on differences between one metal's covers did hardly better than predicting none. Nearly all of those measurements are from one laboratory. No compound has a firm check. Earlier calculations of scattering at faces missed too. For adsorbates in eight small cells, a cutoff of 570 eV, a thicker slab and a denser self-consistent mesh each moved drift_lost by at most 1.5%, four times the summed k-points by at most 3% (but one bare face's by 7%), and a deeper and finer relaxation by at most 6%. Cells 1.5 times as wide moved it by at most 3% for four rough faces and by +13% for an oxidised one, and raised four lone adsorbates' cross-sections by 0 to 23%. A smearing of 0.2 eV can itself change a face's reflections. Quantum wave packets, in tight-binding models fitted to DFT, were run on wide unrelaxed films 4 to 10 nm thick, with a lifetime of 15 fs. Their rise over the bulk's resistivity was the following multiple of this model's for the same finite film: 1.07 to 1.4 for rough Cu(111) and Cu(100), 1.4 to 1.6 for rough Rh(111), 1.6 to 2.4 for rough Mo(100), 0.8 to 0.9 for flat Cu(111), 1.2 to 1.3 for flat Rh(111), and 1.6 to 1.9 for flat Mo(100). On flat Cu(100) they gave a rise of 2 to 4%, where this model gives under 0.5%."], "members": [{"member": "Cu(111)", "note": "It has one in each 89 Å².", "r²SCAN": 1.44, "PBEsol": 1.43, "LAK": 1.4}, {"member": "CuAl2(110), ending in Al that lies 1.35 Å above the next layer, of Al (cut 1)", "note": "It has one in each 163 Å².", "r²SCAN": 0.48, "PBEsol": 0.25, "LAK": 0.51}], "agreement": {"margin": 0.2, "all methods": {"on_each_member's_sign": {"agree": 2, "disagree": 0}, "on_each_pair's_order": {"agree": 1, "disagree": 0}}, "PBEsol against r²SCAN": {"on_each_member's_sign": {"agree": 2, "disagree": 0}, "on_each_pair's_order": {"agree": 1, "disagree": 0}, "mean_difference": -0.12, "mean_absolute_difference_as_percent_of_the_mean_size": 12.5, "mean_absolute_difference_in_changes_between_members_as_percent_of_their_mean_size": 22.9}, "LAK against r²SCAN": {"on_each_member's_sign": {"agree": 2, "disagree": 0}, "on_each_pair's_order": {"agree": 1, "disagree": 0}, "mean_difference": -0.005, "mean_absolute_difference_as_percent_of_the_mean_size": 3.6, "mean_absolute_difference_in_changes_between_members_as_percent_of_their_mean_size": 7.3}}}]}